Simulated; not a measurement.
{"step": "CH3CHO* + O* → CH2CHO* + OH*", "face": "Mo(110)", "about": "Part of a network of reactions for the thermal atomic layer deposition of Mo on itself. The slab was cut from the crystal at rev-vdW-DF2's lattice (a = 3.149 Å), and is 6.7 Å thick, with its lowest 50% of atoms held. In rev-vdW-DF2's tests of this slab with Cl, CO and an adatom, a finer k-mesh than the energies' moved an energy of adsorption by up to 0.03 eV (1.5%), a wider cell (where the site was the same) by 0.02 eV (0.8%), and more held layers by 0.02 eV (0.9%), where the percentages are of those energies' mean size. ", "method": "Plane-wave PAW DFT in our DFT code. rev-vdW-DF2 made the structures and vibrations, from starts that learned potentials proposed, and r²SCAN+rVV10, optB88-vdW and RPBE are single points on those structures. optB88-vdW is close kin to rev-vdW-DF2, so their agreement shows little, and RPBE has no dispersion, so it binds large fragments too weakly. A star marks what is adsorbed. Each fragment is alone in its cell on a clean face, where a film that grows is crowded and rough. Energies are electronic, with no zero-point energy unless they say so. The slab is Mo64, with its lowest 32 atoms held, in a cell of 1.12 nm² by 25 Å, with a dipole correction. Its k-mesh is 2×2 shifted for structures and 3×3 for energies, which are extrapolated from a Gaussian smearing of 0.2 eV. Each energy had a search for lower electronic states. rev-vdW-DF2's also tested for a magnet, and the other methods have spin only where it found one. Wavenumbers are with the slab held still, so by the reduced mass the stretch of a bond to one of its atoms is too low, by up to about half where that atom is much the lighter. Reactants and products are each at their lowest found, and apart, from runs that aren't among those timed here. Atoms count as bonded within 1.22 times the sum of their covalent radii plus 0.1 Å, and hollows of different stacking aren't told apart.", "search": "The learned potential PET-MAD began 18 scans and 40 guesses with the bonds half made, and refined the lowest, which it also tried at 24 other places. Another learned potential climbed from 32 copies of the lowest tops. DFT tried 3 of the lowest paths, and a lower one may exist. Moves between sites and conformers are taken to be faster than the step. One calculator jumped between all these structures, which is the likely cause of any warning on its trajectory's energy.", "known_errors": ["Against 15 barriers of small molecules on Ru, Rh, Ir and NiAl, derived from measurements (three are those of functionals that match molecular beams, one of them RPBE), the mean absolute error was 0.41 eV (46% of the mean size) in rev-vdW-DF2, 0.50 (55%) in r²SCAN+rVV10, 0.35 (39%) in optB88-vdW and 0.16 (18%) in RPBE. On average rev-vdW-DF2 put the 7 from the gas 0.56 eV (77%) too low, the 5 splittings on the surface 0.29 eV (31%) too low and the 3 recombinations 0.28 eV (22%) too high. In rev-vdW-DF2, 29 differences between them of over 0.2 eV (0.87 on average) were 58% off, and 86% had the right sign. So rev-vdW-DF2 missed our pass mark (0.2 eV and 25%, with differences under 50% off and 85% right in sign). RPBE met it. Trends between faces are barely tested. No measured case had a halogen, a precursor or a large ligand, or was on Mo or a silicide.", "A random 162 steps were searched again on PET-MAD alone, about three times as hard and from another seed. In rev-vdW-DF2 its top was over 0.1 eV lower (about 14% of a typical barrier) in 24, and that much higher in 11. Only 10 of the lower ones were converged saddles that lead to the products, and those were at most 0.5 eV lower.", "As a test of the program alone, VASP made r²SCAN+rVV10 single points on the same structures for 1099 steps of smaller fragments without spin. Its barriers differed from our DFT code's by a mean 0.004 eV (0.6% of their mean size), and by at most 0.03."], "outcome": "The top is a saddle that was converged on DFT's forces, with a negative curvature along its mode. DFT relaxations from its two sides gave the structures before and after it. Those could stop at 0.05 eV/Å, so either may be a shelf and no true minimum.", "top_above_the_reactants_eV": {"rev-vdW-DF2": 1.37, "r²SCAN+rVV10": 1.44, "optB88-vdW": 1.47, "RPBE": 1.54, "range": "0.17 eV, 12% of their mean size (0.10 eV without RPBE)"}, "reaction_energy_eV": {"rev-vdW-DF2": 0.6, "r²SCAN+rVV10": 0.62, "optB88-vdW": 0.65, "RPBE": 0.76, "range": "0.16 eV, 24% of their mean size (0.05 eV without RPBE)", "signs": "agree"}, "rates": {"about": "By transition-state theory, at kT/h over the highest in free energy of the top and the two sides, with no tunnelling, diffusion or count of equivalent paths. Where two fragments meet, a constant is per site, and is to be multiplied by both coverages. The adsorbate's atoms vibrate harmonically on a rigid slab, with imaginary modes and those under 50 cm⁻¹ raised to that, which understates the entropy of what is loosely bound.", "°C": [200, 300, 400], "forward": {"rev-vdW-DF2_zero_point_change_to_the_top_eV": -0.14, "rev-vdW-DF2_prefactor_over_the_top_at_300_°C_per_s": "1.7e+12", "log10_rate_constant_per_s": {"rev-vdW-DF2": [-1.0, 1.4, 3.0], "r²SCAN+rVV10": [-1.7, 0.8, 2.5], "optB88-vdW": [-1.9, 0.6, 2.3], "RPBE": [-2.7, -0.1, 1.8], "range": [1.7, 1.5, 1.2], "range_without_RPBE": [0.9, 0.8, 0.7]}}, "backward": {"rev-vdW-DF2_zero_point_change_to_the_top_eV": -0.13, "rev-vdW-DF2_prefactor_over_the_top_at_300_°C_per_s": "4.0e+12", "log10_rate_constant_per_s": {"rev-vdW-DF2": [5.7, 6.9, 7.8], "r²SCAN+rVV10": [5.2, 6.5, 7.4], "optB88-vdW": [5.3, 6.6, 7.5], "RPBE": [5.7, 6.9, 7.7], "range": [0.5, 0.4, 0.4], "range_without_RPBE": [0.5, 0.4, 0.4]}}}, "in_rev-vdW-DF2": {"apart": {"CH3CHO*": "C to 3 Mo; H to 1 Mo; O to 2 Mo", "O*": "O to 3 Mo", "CH2CHO*": "C to 2 Mo (×2); H to 1 Mo; O to 2 Mo", "OH*": "O to 3 Mo"}, "along_the_path": {"before": {"eV_against_the_top_on_the_structures_mesh": -1.35, "parting_C1–H3_Å": 1.1, "forming_H3–O8_Å": 3.09, "bonded": "C to 3 Mo; H to 1 Mo; O to 2 Mo; O to 3 Mo"}, "top": {"eV_against_the_top_on_the_structures_mesh": 0.0, "parting_C1–H3_Å": 1.49, "forming_H3–O8_Å": 1.19, "bonded": "C to 1 Mo; H to 1 Mo (×2); C to 3 Mo; O to 2 Mo; O to 3 Mo"}, "after": {"eV_against_the_top_on_the_structures_mesh": -0.58, "parting_C1–H3_Å": 3.61, "forming_H3–O8_Å": 0.97, "bonded": "C to 1 Mo; C to 3 Mo; H to 1 Mo; O to 2 Mo; O to 3 Mo"}}, "at_the_top": {"bonds_to_the_slab_Å": {"C1–Mo(s)": [2.37], "H3–Mo(s)": [2.07], "C5–Mo(s)": [2.23, 2.37, 2.69], "H6–Mo(s)": [2.06], "O7–Mo(s)": [2.12, 2.22], "O8–Mo(s)": [2.06, 2.06, 2.42]}, "own_bonds_Å": {"C1–H2": 1.09, "C1–H4": 1.1, "C1–C5": 1.48, "C5–H6": 1.16, "C5–O7": 1.41, "H3–O8": 1.19}, "bader_charge_e": -1.82, "bader_charges_e": {"C1": -0.3, "H2": 0.04, "H3": 0.42, "H4": 0.06, "C5": 0.14, "H6": -0.0, "O7": -1.07, "O8": -1.12}, "work_function_eV": {"clean": 4.84, "with_it": 4.5}, "d_band_centre_of_the_bonded_atoms_when_clean_eV": -0.21, "largest_move_of_a_slab_atom_Å": 0.24, "wavenumbers_cm-1": "1245i 156 168 221 312 349 370 394 434 500 568 620 811 938 1001 1066 1116 1142 1189 1375 1475 2372 2937 3061", "structure_Å": "C1 0.00 0.00 2.52; H2 -0.11 -0.94 3.06; H3 1.37 0.24 1.99; H4 0.33 0.82 3.18; C5 -1.18 0.39 1.73; H6 -2.11 -0.25 2.00; O7 -1.56 1.75 1.67; O8 2.33 0.65 1.41; Mo(s) 0.48 -0.38 0.23; Mo(s) -2.21 -0.48 -0.05; Mo(s) -0.35 2.27 0.01; Mo(s) -3.06 2.22 0.10; Mo(s) 3.40 -0.44 0.04; Mo(s) 2.31 2.22 0.08"}}, "run_times": ["a search for a fragment's poses with the learned potential PET-MAD (71 atoms): 275 s on 16 vCPUs (AMD EPYC).", "a search for a step's saddles with the learned potential PET-MAD (72 atoms): 1,058 s on 16 vCPUs (AMD EPYC).", "rev-vdW-DF2 search for a saddle and its ends in our DFT code, with the learned potential PET-MAD choosing the steps (72 atoms): 1,201 s on 16 vCPUs (AMD EPYC).", "rev-vdW-DF2 relaxation of a slab in our DFT code (64 atoms): 29 s on 16 vCPUs (AMD EPYC).", "rev-vdW-DF2 single point on a slab in our DFT code, with a search for lower electronic states, 3 runs (64 to 72 atoms): 20 to 364 s each on 16 vCPUs (AMD EPYC).", "r²SCAN+rVV10 single point on a slab in our DFT code, with a search for lower electronic states, 2 runs (64 to 72 atoms): 166 to 226 s each on 16 vCPUs (AMD EPYC).", "optB88-vdW single point on a slab in our DFT code, with a search for lower electronic states, 2 runs (64 to 72 atoms): 41 to 98 s each on 16 vCPUs (AMD EPYC).", "RPBE single point on a slab in our DFT code, with a search for lower electronic states, 2 runs (64 to 72 atoms): 45 to 71 s each on 16 vCPUs (AMD EPYC).", "searches for saddles and their ends with a learned potential, and not DFT (72 atoms): 19 s on one shared H100.", "rev-vdW-DF2 force constants of an adsorbate by finite differences in our DFT code, 2 runs (72 atoms): 439 to 503 s each on 16 vCPUs (AMD EPYC)."]}